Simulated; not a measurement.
{"material": "amorphous Hf₈₆Ti₁₄ oxide", "nominal_atomic_percent": {"Hf": 28.67, "O": 66.67, "Ti": 4.67}, "how_its_cells_were_made": "The learned potential PET-MAD-S 1.6 cooled 6 melts of about 100 atoms (starting temperature 4100 to 4400 K) at 90 to 97 K/ps, with its pressure corrected to DFT's, to 45% of their starting temperature, and then to 300 K in a few ps. VASP, in r²SCAN+rVV10 without spin, then relaxed each glass's atoms and volume at 0 K. Springs kept the hot anions from pairing. So fast a quench leaves more disorder than a real glass has, and the composition may really crystallise or unmix.", "cell": "Number 5 of 6. One cell's values scatter about the glass's.", "atoms_in_the_cell": {"Hf": 29, "O": 66, "Ti": 4}, "structure": {"method": "A learned potential's quench, last relaxed in r²SCAN+rVV10 by our DFT code.", "cubic_cell_side_angstrom": 10.602, "positions_angstrom": {"Hf": [[8.14, 3.54, 5.52], [2.58, 1.57, 8.59], [4.56, 4.59, 9.0], [6.99, 8.92, 1.76], [4.39, 10.45, 0.58], [1.18, 7.47, 5.6], [10.5, 5.17, 2.89], [8.65, 0.89, 1.14], [9.07, 5.8, 8.46], [9.7, 10.43, 4.25], [5.99, 7.59, 9.14], [6.22, 1.15, 3.05], [4.88, 2.29, 6.06], [1.18, 0.68, 1.6], [0.69, 2.51, 4.46], [4.22, 5.81, 1.41], [1.08, 4.83, 10.25], [9.93, 8.01, 0.65], [7.6, 3.76, 0.32], [10.59, 9.39, 7.97], [7.86, 0.68, 6.75], [3.09, 10.46, 4.51], [7.28, 5.91, 2.63], [5.53, 8.0, 4.38], [2.1, 8.14, 2.13], [9.87, 2.07, 8.92], [8.59, 7.65, 5.71], [2.47, 7.61, 9.37], [4.78, 9.93, 7.49]], "O": [[6.1, 3.67, 9.64], [10.13, 6.62, 4.74], [8.19, 7.3, 1.35], [6.45, 0.25, 1.1], [2.05, 2.14, 2.79], [5.97, 1.01, 7.23], [7.48, 6.29, 9.5], [9.27, 7.74, 7.68], [5.69, 8.75, 0.18], [1.59, 8.16, 7.46], [6.53, 9.19, 8.03], [7.14, 4.96, 4.38], [4.8, 6.15, 4.88], [3.03, 8.86, 0.39], [4.38, 9.21, 5.58], [3.91, 4.2, 2.69], [0.16, 5.19, 7.39], [8.63, 2.62, 7.32], [4.68, 1.7, 1.71], [9.07, 0.15, 8.22], [10.47, 1.13, 0.13], [5.58, 7.17, 2.37], [5.33, 6.0, 7.76], [6.13, 4.89, 1.37], [6.59, 7.48, 6.04], [0.93, 0.62, 8.16], [4.08, 8.31, 8.44], [2.23, 6.51, 0.54], [6.16, 3.81, 6.55], [9.42, 4.08, 9.66], [3.37, 4.11, 0.15], [7.55, 7.77, 3.76], [10.38, 9.04, 5.75], [9.67, 3.76, 4.25], [0.82, 4.15, 1.43], [2.45, 5.56, 8.7], [3.38, 0.8, 6.67], [8.14, 5.53, 6.61], [3.65, 3.17, 7.84], [1.19, 0.46, 4.58], [0.31, 7.01, 2.17], [10.41, 6.42, 9.97], [6.9, 1.97, 4.94], [8.63, 9.56, 0.49], [8.05, 10.48, 2.96], [1.26, 2.91, 6.29], [2.32, 5.84, 5.92], [0.63, 8.8, 9.77], [7.47, 2.44, 1.96], [1.47, 4.43, 3.95], [3.7, 3.69, 5.27], [2.12, 8.54, 4.25], [4.52, 1.28, 4.31], [9.45, 1.41, 5.31], [2.93, 10.19, 2.42], [0.38, 9.42, 1.95], [2.59, 1.4, 0.24], [8.18, 1.96, 10.1], [8.07, 9.74, 5.5], [4.13, 0.31, 9.23], [8.79, 4.84, 1.84], [5.53, 9.7, 3.16], [1.19, 3.13, 9.01], [4.59, 6.38, 10.12], [10.15, 1.28, 2.71], [3.12, 6.62, 2.96]], "Ti": [[6.11, 5.61, 6.15], [1.73, 4.48, 7.14], [3.29, 2.84, 1.59], [3.22, 5.06, 4.31]]}}, "density": {"method": "The volume that VASP's r²SCAN+rVV10 gave after the learned potential's quench.", "known_error": "It was 4% from the measured density (root mean square) in 45 oxide glasses and dense films.", "g_per_cm3": 8.95}, "thermal_conductivity": {"method": "Calculated by the harmonic theory of Allen and Feldman, in r²SCAN+rVV10 without spin, by our plane-wave PAW DFT code. That relaxed the cell's atoms again at its volume, to 0.003 eV/Å, and found its force constants by perturbation theory, at 500 eV and Γ. They were interpolated to 4×4×4 wavevectors, with the long-ranged forces of the Born charges. A mode's diffusivity sums its couplings to the others by the heat flux, and we gave that sum's delta function a Gaussian's standard deviation of 1.2 meV, which is four spacings of the lower half of the modes. The modes have Bose–Einstein statistics, and the structure is frozen at every temperature. Anharmonicity, the long free paths of sound waves, any electrons' heat and a film's interfaces are left out.", "known_error": "It usually reads low, and it failed its check on films. For about 55 bulk oxide glasses at room temperature, it gave a median 0.8 of the measured value, and 0.65 to 1.1 for eight in ten. About a quarter of those were measured as diffusivities, which we multiplied by our own heat capacities. For 19 oxide and nitride films the median was 0.8 too, but that range was 0.5 to 1.6, and it predicted the changes between one laboratory's films no better than assuming none. In–Zn and In–Ga–Zn oxides read 0.45 to 0.75, and no oxide of Hf or Zr could be checked. Other temperatures are nearly unchecked, and the cold values can be much lower still, as Si₃N₄'s was at 100 K.", "at_300_k_w_per_m_k": 0.852, "along_x_y_and_z_at_300_k_w_per_m_k": [0.844, 0.884, 0.829], "by_temperature_w_per_m_k": {"100 K": 0.411, "150 K": 0.571, "200 K": 0.694, "250 K": 0.786, "300 K": 0.852, "400 K": 0.935, "500 K": 0.982, "600 K": 1.01}}, "dielectric_response": {"method": "Perturbation theory in r²SCAN+rVV10 by our DFT code, on a shifted 2×2×2 mesh, with the ions' part from the harmonic modes at Γ. One soft mode can dominate that part in a cell.", "known_error": "These weren't themselves checked against measurements. In 356 oxide cells both constants were a median 2% above those of a method in VASP, whose static constant erred by about 25% against measured oxides. That one was 1.6 to 1.8 times too high for five of nine films with much La or Zr, and only 0.4 to 0.6 of the four highest measured constants, those of Nb₂O₅, SrTa₂O₆, LaLuO₃ and a bismuth borate.", "electronic_dielectric_constant": 4.56, "static_dielectric_constant": 20.8, "mean_born_charges_e": {"Hf": 5.06, "O": -2.53, "Ti": 5.06}}, "run_times": ["r²SCAN+rVV10 relaxation, perturbation theory with a field and Allen–Feldman sums in our DFT code (99 atoms): 735 s on 16 vCPUs (AMD EPYC)."]}